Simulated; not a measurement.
{"formula": "ZrRhGa", "space_group": "Pnma", "property": "relaxed structure and formation energy", "method": {"name": "r²SCAN", "program": "dft", "known_error": "On alloys and other crystals with few anions or none in our tests, it missed measured formation enthalpies by 0.05 eV per atom and volumes by 1.5% on average. Its competing phases and elements may have used any of our builds. Put on one zero, their energies agreed within 0.13 meV per atom in nine of ten, but about one magnetic run in fifty ended in another state."}, "notes": ["A learned potential took the relaxation's first steps, and DFT finished it. No distortion of lower symmetry was looked for, except any that an order of spins or orbitals brings, so the crystal may be unstable against one.", "The hull is built from a list of measured and predicted phases of these elements, in the same method. Most of those were relaxed by a learned potential and then loosely by DFT, which in a few left the potential's cell as it was.", "In our tests the cohesive energies of 22 transition metals missed by 0.4 eV per atom on average, and a compound carries its elements' errors in proportion.", "The states at the Fermi level are averaged over about 0.1 eV.", "The formation energy is relative to ω-Zr (lower in r²SCAN than its usual form), fcc Rh and α-Ga."], "values": {"formation_energy_eV_per_atom": -0.873, "energy_above_hull_meV_per_atom": 26, "cohesive_energy_eV_per_atom": 5.53, "band_gap_eV": 0.0, "states_at_fermi_level_per_eV_per_atom": 0.46, "unenhanced_sommerfeld_coefficient_mJ_per_K2_per_mol_of_atoms": 1.08, "density_g_per_cm3": 8.6, "volume_Å3_per_atom": 16.97, "magnetic_order": "none", "dimensions_of_bonding": 3, "is_polar": false, "nearest_neighbours_Å": {"Rh–Ga": 2.49, "Zr–Ga": 2.87}, "neighbours": {"Zr": "5 Ga (2 at 2.87 and 3 at 2.93 Å), 6 Rh at 2.87 to 3.24 Å and 4 Zr (2 at 3.37 and 2 at 3.62 Å) [1 more Ga at 3.31 Å]", "Rh": "4 Ga (2 at 2.49 and 2 at 2.53 Å), 6 Zr at 2.87 to 3.24 Å and 2 Rh at 3.14 Å", "Ga": "4 Rh (2 at 2.49 and 2 at 2.53 Å) and 5 Zr (2 at 2.87 and 3 at 2.93 Å)"}, "shortest_distances_of_other_pairs_Å": {"Ga–Ga": 3.89}, "lowest_mixture_of_other_formulas": [{"formula": "Rh2ZrGa", "space_group": "I4/mmm", "share_of_atoms": 0.667, "formation_energy_eV_per_atom": -0.945, "structure_is_from": "OQMD"}, {"formula": "ZrGa", "space_group": "I4_1/amd", "share_of_atoms": 0.333, "formation_energy_eV_per_atom": -0.724, "structure_is_from": "the Materials Project"}], "energy_above_that_mixture_meV_per_atom": -2}, "structure": {"cell": {"a": 6.59, "b": 4.22, "c": 7.324}, "sites": [["Zr", "4c", 0.003, 0.25, 0.2004], ["Rh", "4c", 0.3389, 0.25, 0.936], ["Ga", "4c", 0.2193, 0.25, 0.6083]], "relaxed_in": "r²SCAN", "before_relaxation": {"source": "a calculated one from the Alexandria database", "space_group": "Pnma", "cell": {"a": 6.611, "b": 4.235, "c": 7.412}, "sites": [["Zr", "4c", 0.0003, 0.25, 0.1998], ["Rh", "4c", 0.3392, 0.25, 0.9351], ["Ga", "4c", 0.2222, 0.25, 0.6082]]}}, "notes_on_the_results": {"notes": ["The crystal lies 26 meV per atom above another structure of this formula, one from the Materials Project in space group P-62m. That structure has a formation energy of −0.900 eV per atom and 16.9 Å³ per atom, and is listed with 9 atoms in its primitive cell. On its own mesh of k-points, that structure's gap is zero in r²SCAN. The Materials Project or the COD lists a sample in that space group.", "No lower state came from starting with parallel or opposed spins."]}, "run_times": {"relaxation_and_ground_state": ["The learned potential PET-MAD, first guess at the structure, which DFT may not use (12 atoms): 11 s on 4 vCPUs (Intel Xeon).", "r²SCAN single point, 8 runs (12 atoms): from 18 s (168 k-points, light settings) to 53 s (168 k-points, spin-polarised, light settings) on 4 vCPUs (Intel Xeon), summing to 4.4 min.", "r²SCAN single point, 4 runs: from 14 s (12 atoms, 168 k-points, spin-polarised, light settings) to 36 s (24 atoms, 96 k-points, spin-polarised, light settings) on 16 vCPUs (Intel Xeon), summing to 94 s.", "r²SCAN relaxation (12 atoms, 200 k-points, 4 steps): 9 s on 16 vCPUs (Intel Xeon).", "r²SCAN single point with band energies (12 atoms, 224 k-points, bands at 204 k-points): 23 s on 16 vCPUs (Intel Xeon).", "Together these used 52 vCPU-minutes."]}}